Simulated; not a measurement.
{"material": "amorphous Si₉₁Zr₉ oxynitride with 39% N", "family": "silicate glasses and oxynitrides", "design": {"base": "Si", "second": "Zr", "second_percent": 9, "third": null, "third_percent": 0, "fourth": null, "fourth_percent": 0, "nitrogen": 39}, "nominal_atomic_percent": {"N": 24.41, "O": 38.18, "Si": 34.04, "Zr": 3.37}, "method": "The learned potential PET-MAD-S 1.6 cooled 6 melts of about 98 atoms (starting temperature 3800 to 4300 K) at 85 to 95 K/ps, with its pressure corrected to DFT's, to 45% of their starting temperature, and then to 300 K in a few ps. r²SCAN+rVV10 then relaxed each glass's atoms and volume at 0 K. Springs kept the hot anions from pairing. So fast a quench leaves more disorder than a real glass has, and the composition may really crystallise or unmix. VASP then calculated the cells in r²SCAN+rVV10 at one k-point, without spin. A cell counts as relaxed if no force is over 0.15 eV/Å. A learned potential proposes how the ions follow a strain or a field, and directions in which it slides are pinned. That can leave one cell's modulus a fifth too high. The moduli are Voigt's averages, an upper bound. Neighbours are counted within 1.32 times the cation's usual distance to its three nearest anions, and their means are over the cations. The mean bond length averages each kind of bond's median. The formation energy is from the elements' crystals and molecules, whose runs had their own cutoff and k-meshes, with no correction. The electrons' responses are plain r²SCAN's. The spectrum is of independent electrons on a finer mesh, with the empty bands raised by HSE06's shift. Tauc's line is fitted where α is 30,000 to 200,000 per cm, and no gap is given where it ends well below the cells' lowest transitions. The index is at 633 nm, from ε∞ in a finite field, with that spectrum's dispersion.", "check_against_measurements": {"summary": "Against measurements on dense films and bulk glasses of oxides and oxynitrides, this method's mean error, and its root-mean-square error in a change, were: density 1% low and 5% (45 cases); Young's modulus 18% low and 21% (29 cases); index 1% high and 3% (34 cases); dielectric constant κ 3% low and 37% (76 cases); Tauc gap 13% low and 23% (31 cases, and 1 with no value). Over amorphous materials of all sorts, they were 1% high and 2% for 50 bond lengths, and 1% high and 13% for 53 coordination numbers. No formation energy or thermal conductivity was compared.", "properties": {"density": {"bar": "met", "least_change_taken_as_resolved": "12%"}, "Young's modulus": {"bar": "missed, with an error in a change of 21% (23% among films), against a bar of 11% and 64% for predicting no change", "least_change_taken_as_resolved": "26%"}, "refractive index": {"bar": "missed, with an error in a change of 4.1% among films, against a bar of 3.5% and 19% for predicting no change", "least_change_taken_as_resolved": "7%"}, "dielectric constant κ": {"bar": "missed, with an error in a change of 37% (45% among films), against a bar of 15% and 90% for predicting no change", "least_change_taken_as_resolved": "57%"}, "Tauc gap": {"bar": "missed, with an error in a change of 23%, against a bar of 9% and 39% for predicting no change", "least_change_taken_as_resolved": "26%"}, "mean bond length": {"bar": "missed, with an error in a change of 2.7% among films, against a bar of 2% and 22% for predicting no change", "least_change_taken_as_resolved": "4%"}, "mean coordination number": {"bar": "missed, with an error in a change of 13% (15% among films), against a bar of 10% and 69% for predicting no change", "least_change_taken_as_resolved": "17%"}}}, "density_g_per_cm3": {"mean": 2.859, "standard_error": 0.053, "cells": 6}, "youngs_modulus_gpa": {"mean": 127.654, "standard_error": 7.355, "cells": 6}, "refractive_index": {"mean": 1.752, "standard_error": 0.016, "cells": 4}, "static_dielectric_constant": {"mean": 6.448, "standard_error": 0.285, "cells": 4}, "tauc_gap_ev": {"mean": 4.095, "standard_error": 0.125, "cells": 4}, "mean_coordination": {"mean": 4.118, "standard_error": 0.019, "cells": 6}, "mean_bond_length_angstrom": {"mean": 1.726, "standard_error": 0.001, "cells": 6}, "formation_energy_ev_per_atom": {"mean": -2.19, "standard_error": 0.011, "cells": 6}, "reuss_lower_bound_on_youngs_modulus_gpa": 117.887, "neighbours": {"N": {"Si": {"number": 2.694, "median_distance_angstrom": 1.729}, "Zr": {"number": 0.306, "median_distance_angstrom": 2.161}}, "O": {"Si": {"number": 1.836, "median_distance_angstrom": 1.628}, "Zr": {"number": 0.279, "median_distance_angstrom": 2.045}}, "Si": {"N": {"number": 1.93, "median_distance_angstrom": 1.729}, "O": {"number": 2.065, "median_distance_angstrom": 1.628}}, "Zr": {"N": {"number": 2.2, "median_distance_angstrom": 2.161}, "O": {"number": 3.15, "median_distance_angstrom": 2.045}}}, "spectrum": {"note": "Near and below the gap it includes the defect states that so fast a quench leaves.", "photon_energy_ev": [3.1, 3.6, 4.1, 4.6, 5.1, 5.6, 6.1, 6.6, 7.1], "epsilon_2": [0.0, 0.0, 0.016, 0.06, 0.194, 0.378, 0.577, 0.846, 1.011]}, "notes_on_the_results": {"remarks": ["HSE06's highest filled and lowest empty levels at Γ, which may be a defect's, lie 3.97, 4.30, 3.79, 4.11 eV apart in the cells. It puts the six levels on each side of the gap 1.02 eV further apart, on average, than r²SCAN does.", "Tauc's line is fitted to the cells' mean r²SCAN spectrum of independent electrons, raised by that much, where α is 30,000 to 200,000 cm⁻¹. α first reaches 10,000 cm⁻¹ at 4.75 eV and 100,000 cm⁻¹ at 6.25 eV.", "The cells' own indices are 1.772, 1.778, 1.707, 1.750, and those cells' mean density is 2.850 g/cm³."]}, "run_times": ["melt and quench on the learned potential PET-MAD-S 1.6 (with VASP's single points, to correct its pressure), 6 runs (96 to 99 atoms): 3,021 to 7,133 s each on 4 vCPUs (AMD EPYC, Intel Xeon).", "r²SCAN+rVV10 relaxation in VASP, 6 runs (96 to 99 atoms): 224 to 471 s each on 16 vCPUs (AMD EPYC, Intel Xeon).", "r²SCAN response to a field in VASP, 4 runs (96 to 99 atoms): 612 to 1,815 s each on 16 vCPUs (AMD EPYC, Intel Xeon).", "r²SCAN+rVV10 force constants in VASP, 4 runs (96 to 99 atoms): 315 to 1,145 s each on 16 vCPUs (AMD EPYC, Intel Xeon).", "r²SCAN+rVV10 elastic constants in VASP, 6 runs (96 to 99 atoms): 576 to 1,153 s each on 16 vCPUs (AMD EPYC, Intel Xeon).", "HSE06 levels in VASP, 4 runs (96 to 99 atoms): 94 to 166 s each on 16 vCPUs (AMD EPYC, Intel Xeon).", "r²SCAN optical spectrum in VASP, 4 runs (96 to 99 atoms): 289 to 758 s each on 16 vCPUs (AMD EPYC, Intel Xeon)."]}